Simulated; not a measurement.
{"formula": "Zr2Co2In", "space_group": "P4/mbm", "property": "magnetic ground state among collinear orders", "method": {"name": "r²SCAN", "program": "dft", "known_error": "On metals of V to Ni other than oxides and halides in our tests, it told rightly whether a magnet has a net moment or is an antiferromagnet in 82 of 96, made strong magnets' net moments 14% too large on average, and gave moments to 13 of 22 that have no magnetic order."}, "notes": ["The moments are spins alone, and a site's is that within a sphere whose radius is about 0.4 of its atom's shortest bond.", "r²SCAN puts the magnetic metals Cr, Fe and Co too low in energy beside many of their compounds, so one that has been made can seem unstable, most of all where that element is among its competing phases.", "r²SCAN can give a metal moments that are too large, or that the real one lacks, and can choose the wrong order."], "caution": "Some of these results are doubtful; see the notes after them.", "structure": {"cell": {"a": 7.229, "c": 3.337}, "sites": [["Zr", "4g", 0.1738, 0.6738, 0], ["Co", "4h", 0.3827, 0.8827, 0.5], ["In", "2b", 0, 0, 0.5]], "relaxed_in": "r²SCAN", "starting_structure": "a calculated one from the Materials Project"}, "values": {"magnetic_order": "antiferromagnetic", "kind_of_order_is_decided_in_this_method": true, "net_moment_μB_per_formula_unit": 0.0, "site_moments_μB": {"Co": [1.4, -1.4]}, "list_of_orders": [{"order": "the ground state's order (spins opposed in none of the Co–Co pairs at 2.39 Å, none at 3.37 Å, all at 4.08 Å and none at 4.13 Å)", "energy_meV_per_magnetic_atom": -28}, {"order": "spins opposed in none of the Co–Co pairs at 2.39 Å, none at 3.37 Å, half at 4.08 Å and none at 4.13 Å", "energy_meV_per_magnetic_atom": -12.6}, {"order": "parallel spins", "energy_meV_per_magnetic_atom": 0}, {"order": "spins opposed in none of the Co–Co pairs at 2.39 Å, all at 3.37 Å, all at 4.08 Å and all at 4.13 Å", "energy_meV_per_magnetic_atom": 21}, {"order": "spins opposed in all of the Co–Co pairs at 2.39 Å, none at 3.37 Å, half at 4.08 Å and all at 4.13 Å", "energy_meV_per_magnetic_atom": 116}]}, "ground_state": {"method": "r²SCAN", "program": "dft", "energy_above_hull_meV_per_atom": 1}, "notes_on_the_results": {"notes": ["By their coarse meshes of k-points, the list's energies can be several meV off.", "Spins are parallel out to 3.34 Å, and opposed in all of the Co–Co pairs at 4.09 Å and in none at 4.11 Å. The spins form (100) layers 1.7 to 1.9 Å apart, two up and two down.", "This is the lowest state found from 12 collinear starts. The list's distances and energies, per Co, are from rougher runs with fewer k-points, on the structure relaxed from parallel spins. With the two compared states relaxed and with the full k-points, this state lies 32 meV per Co below parallel spins. The list leaves out further states, from +29 up."]}}